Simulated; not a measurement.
{"formula": "Sr3Lu4O9", "space_group": "R3", "property": "Seebeck coefficient against doping and temperature", "of": {"carriers": "electrons"}, "method": {"name": "Boltzmann equation at a constant relaxation time, on HSE06's bands with spin–orbit coupling, as our own script fitted them to its levels and r²SCAN's", "program": "The DFT code and BoltzTraP2 26.3.1", "known_error": "In our only tests with gaps over 1 eV in r²SCAN, on three oxides and TiCoSb, whose gaps reach 2.2 eV, it fell short of all 14 measured coefficients, typically by a third."}, "notes": ["BoltzTraP2 interpolated the bands from 124 k-points that symmetry leaves distinct, and misses further points near the edges by about 1 meV.", "Each mass is that of one parabolic band with as many electrons and the same conductivity or Seebeck coefficient.", "The values without an axis are for grains of all orientations side by side.", "While one sign of carrier conducts, the coefficient depends on how the relaxation time changes with energy, and not on its length. The second set of values has scattering in proportion to the density of states, which in doped crystals missed measurements by more, nearly always falling short, and sometimes had the wrong sign.", "The highest power factor is sought among the dopings of 10¹⁷ to 10²¹ per cm³ that give the coefficient the carriers' own sign, and leave the Fermi level within 0.5 eV of the gap.", "Doping only moves the Fermi level in the static crystal's bands, which is crude at 10²¹ per cm³. Phonon drag and polarons are left out, and whether the crystal can be so doped or so heated isn't calculated.", "The remaining notes are on the crystal's structure and ground state.", "The gap in r²SCAN is typically 20 to 30% too narrow, by our tests."], "caution": "Some of these results are doubtful; see the notes after them.", "structure": {"cell": {"a": 5.862, "c": 24.71}, "sites": [["Sr", "3a", 0, 0, 0], ["Sr", "3a", 0, 0, 0.1704], ["Sr", "3a", 0, 0, 0.568], ["Lu", "3a", 0, 0, 0.3047], ["Lu", "3a", 0, 0, 0.4296], ["Lu", "3a", 0, 0, 0.743], ["Lu", "3a", 0, 0, 0.8685], ["O", "9b", 0.0218, 0.6133, 0.0351], ["O", "9b", 0.0821, 0.3449, 0.4775], ["O", "9b", 0.0875, 0.7491, 0.9188]], "relaxed_in": "r²SCAN", "starting_structure": "a guess, made by putting other elements into another crystal's structure, and relaxing or resizing it with learned potentials"}, "values": {"net_doping_per_cm3": [1e+18, 1e+19, 1e+20, 1e+21], "seebeck_coefficient_microvolt_per_K": {"300 K": [-381, -192, -58, null], "600 K": [-471, -276, -108, null], "900 K": [-525, -328, -148, null]}, "seebeck_coefficient_with_scattering_by_density_of_states_microvolt_per_K": {"300 K": [-331, -150, -35, null], "600 K": [-421, -228, -71, null], "900 K": [-472, -276, -102, null]}, "seebeck_coefficient_by_axis_microvolt_per_K": {"a": {"300 K": [-381, -192, -58, null], "600 K": [-471, -276, -108, null], "900 K": [-524, -328, -148, null]}, "c": {"300 K": [-380, -192, -58, null], "600 K": [-471, -276, -109, null], "900 K": [-525, -329, -149, null]}}, "conductivity_over_relaxation_time_1e18_per_ohm_m_s": {"300 K": [0.066, 0.66, 6.1, null], "600 K": [0.064, 0.63, 6.0, null], "900 K": [0.061, 0.61, 5.8, null]}, "conductivity_over_relaxation_time_by_axis_1e18_per_ohm_m_s": {"a": {"300 K": [0.063, 0.62, 5.8, null], "600 K": [0.06, 0.6, 5.6, null], "900 K": [0.058, 0.57, 5.4, null]}, "c": {"300 K": [0.074, 0.73, 6.8, null], "600 K": [0.071, 0.71, 6.7, null], "900 K": [0.068, 0.68, 6.4, null]}}, "fermi_level_above_the_conduction_band_bottom_eV": {"300 K": [-0.05, 0.02, 0.18, null], "600 K": [-0.15, -0.03, 0.17, null], "900 K": [-0.28, -0.1, 0.14, null]}, "conductivity_mass_in_electron_masses": {"300 K": [0.42, 0.43, 0.46, null], "600 K": [0.44, 0.44, 0.47, null], "900 K": [0.46, 0.46, 0.49, null]}, "seebeck_mass_in_electron_masses": {"300 K": [0.42, 0.42, 0.43, null], "600 K": [0.42, 0.42, 0.43, null], "900 K": [0.42, 0.43, 0.43, null]}, "highest_power_factor_over_relaxation_time_1e10_W_per_m_K2_s": {"300 K": 2.7, "600 K": 7.2, "900 K": 13}, "doping_at_that_power_factor_per_cm3": {"300 K": 2e+19, "600 K": 6e+19, "900 K": 1e+20}, "seebeck_coefficient_at_that_power_factor_microvolt_per_K": {"300 K": -130, "600 K": -137, "900 K": -140}, "gap_of_these_bands_eV": 4.93}, "ground_state": {"method": "r²SCAN", "program": "dft", "energy_above_hull_meV_per_atom": 53, "magnetic_order": "none"}, "notes_on_the_results": {"notes": ["The bands are r²SCAN's, corrected by a fit to HSE06's own levels at 47 k-points. Near the edges the fit misses a point that is left out of it by about 18 meV, on average.", "The bands have a gap of 4.93 eV, against a gap of 3.62 eV in r²SCAN with spin–orbit coupling.", "Within 0.3 eV of their bottom, the conduction bands have minima at Γ (one valley). Near the valence band's top the fit misses one of HSE06's own levels by 82 meV.", "A null Seebeck coefficient at one doping is where the Fermi level would lie over 0.5 eV beyond the gap, which wasn't calculated."]}, "run_times": {"this_property": ["r²SCAN+SOC single point with band energies, 5 runs (16 atoms, 49 k-points): from 17 s (bands at 5 k-points) to 56 s (bands at 52 k-points) on 16 vCPUs (AMD EPYC), summing to 2.9 min.", "Gaussian-process model of a hybrid's correction to the bands, 4 runs: 1 to 2 s each on 4 vCPUs (AMD EPYC), summing to 5 s.", "HSE06+SOC single point with band energies, 6 runs (16 atoms, 25 k-points, light settings): from 2.2 min to 3.6 min (both of those: bands at 6 k-points) on 32 vCPUs, summing to 16 min.", "BoltzTraP2, band interpolation and Boltzmann transport (16 atoms, 42 bands, 124 irreducible k-points): 11 s on 4 vCPUs (AMD EPYC).", "BoltzTraP2, band interpolation and search for valleys (16 atoms, 42 bands, 124 irreducible k-points): 2 s on 4 vCPUs (AMD EPYC).", "Together these used 9.5 vCPU-hours."]}}